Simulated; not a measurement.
{"formula": "C13H19NO3", "space_group": "P2_1", "property": "band gap", "method": {"name": "HSE06, without phonons or spin–orbit coupling, but for the values that name the coupling", "program": "dft", "known_error": "In our tests on crystals of molecules or rare-gas atoms, HSE06's gap was 2 to 4.6 eV narrower than our G₀W₀'s and 3.8 narrower than one measured band gap, though 0.3 above one edge of absorption."}, "notes": ["Coordinates of k are in the reciprocal axes of the conventional cell."], "structure": {"cell": {"a": 6.703, "b": 6.843, "c": 12.481, "beta": 91.95}, "sites": [["C", "2a", 0.0076, 0, 0.164], ["C", "2a", 0.0219, 0.1637, 0.3915], ["C", "2a", 0.0551, 0.215, 0.1907], ["C", "2a", 0.0949, 0.1815, 0.496], ["C", "2a", 0.1214, 0.2473, 0.3059], ["C", "2a", 0.1592, 0.5125, 0.9221], ["C", "2a", 0.1942, 0.9808, 0.7801], ["C", "2a", 0.2722, 0.284, 0.5179], ["C", "2a", 0.2827, 0.6771, 0.8759], ["C", "2a", 0.2916, 0.3574, 0.3301], ["C", "2a", 0.3692, 0.3762, 0.4347], ["C", "2a", 0.4544, 0.7515, 0.9463], ["C", "2a", 0.469, 0.8685, 0.3554], ["H", "2a", -0.0071, 0.4677, 0.0509], ["H", "2a", 0.0189, 0.1127, 0.5615], ["H", "2a", 0.0562, 0.4285, 0.766], ["H", "2a", 0.0705, 0.08, 0.7613], ["H", "2a", 0.1132, 0.5795, 0.6237], ["H", "2a", 0.1423, 0.7785, 0.0991], ["H", "2a", 0.1781, 0.2596, 0.1409], ["H", "2a", 0.2522, 0.9284, 0.7039], ["H", "2a", 0.2435, 0.3756, 0.9291], ["H", "2a", 0.3113, 0.0649, 0.822], ["H", "2a", 0.3453, 0.6204, 0.8012], ["H", "2a", 0.3696, 0.427, 0.2655], ["H", "2a", 0.3548, 0.7964, 0.402], ["H", "2a", 0.4059, 0.7963, 0.0249], ["H", "2a", 0.4363, 0.8461, 0.2704], ["H", "2a", 0.4331, 0.1369, 0.0447], ["H", "2a", 0.4693, 1.0247, 0.3731], ["H", "2a", 0.5055, 0.4579, 0.4496], ["H", "2a", 0.4737, 0.3772, 0.0899], ["O", "2a", 0.0862, 0.5682, 0.023], ["O", "2a", 0.181, 0.9023, 0.1336], ["O", "2a", 0.339, 0.2847, 0.6219], ["N", "2a", 0.1276, 0.8246, 0.849]], "relaxed_in": "r²SCAN+rVV10", "starting_structure": "a measured one from the Crystallography Open Database"}, "values": {"band_gap_eV": 4.52, "gap_type": "indirect", "valence_top_at": "Γ", "conduction_bottom_at": "zone-boundary point k = (0.5, 0, 0)", "least_direct_gap_eV": 4.6, "least_direct_gap_at": "zone-boundary point k = (0.5, 0, 0)", "band_gap_with_spin_orbit_eV": 4.52}, "ground_state": {"method": "r²SCAN+rVV10", "program": "dft", "energy_above_hull_meV_per_atom": 171, "band_gap_eV": 3.54, "magnetic_order": "none"}, "notes_on_the_results": {"notes": ["Spin–orbit coupling doesn't change the gap in r²SCAN on this structure, and so is taken not to change HSE06's.", "The remaining notes are on the crystal's structure and ground state.", "Its volume ends 5% smaller than in the measured structure from which it began. The calculation leaves out thermal and zero-point expansion."]}, "run_times": {"this_property": ["HSE06 single point with band energies (72 atoms, 8 k-points, bands at 4 k-points): 32 s on 16 vCPUs (AMD EPYC).", "r²SCAN single point, 2 runs (72 atoms): 10 s (18 k-points) and 21 s (64 k-points) on 16 vCPUs (AMD EPYC).", "r²SCAN single point with band energies, 3 runs (72 atoms, 18 k-points): from 16 s (bands at 35 k-points) to 21 s (bands at 57 k-points) on 16 vCPUs (AMD EPYC), summing to 54 s.", "r²SCAN+SOC single point with band energies (72 atoms, 18 k-points, with a search for the band edges over many further k-points): 3.0 min on 16 vCPUs (AMD EPYC).", "Together these used 79 vCPU-minutes.", "Of these, the runs added for a study of the band edges with spin–orbit coupling (methods run: r²SCAN, r²SCAN+SOC) used 70 vCPU-minutes.", "A calculation may also rest on runs that weren't added for it."]}}